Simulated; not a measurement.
{"formula": "Mg2Pt3O8", "space_group": "C2/m", "property": "band gap under pressure", "method": {"name": "r²SCAN, from cells of slightly less and more volume with the shape and atoms relaxed, at 0 K", "program": "dft", "known_error": "In our tests of r²SCAN on nine mostly stiff crystals without moments, the gap's dE/d ln V was on average 1.0 eV from the measured one and its dE/dP 7 meV per GPa, though a soft crystal's error per GPa can be many times that."}, "notes": ["The slopes leave out spin–orbit coupling, which can change them.", "The remaining notes are on the crystal's structure and ground state.", "In our tests on compounds of Rh, Ir, Pd, Pt or Au with oxygen or a halogen, the gap in r²SCAN was typically 30 to 50% narrower than HSE06's, which may itself be too wide."], "structure": {"cell": {"a": 9.634, "b": 6.03, "c": 5.297, "beta": 100.75}, "sites": [["Mg", "4i", 0.2976, 0, 0.9202], ["Pt", "2a", 0, 0, 0], ["Pt", "4h", 0, 0.2516, 0.5], ["O", "4i", 0.1046, 0, 0.3645], ["O", "4i", 0.3961, 0, 0.6274], ["O", "8j", 0.1224, 0.2276, 0.8574]], "relaxed_in": "r²SCAN", "starting_structure": "a calculated one from the Alexandria database"}, "values": {"gap_slope_with_pressure_meV_per_GPa": 12.5, "gap_slope_with_log_volume_eV": -1.59, "least_direct_gap_slope_with_log_volume_eV": -1.14, "hydrostatic_bulk_modulus_GPa": 127}, "ground_state": {"method": "r²SCAN", "program": "dft", "energy_above_hull_meV_per_atom": 35, "band_gap_eV": 1.75, "band_gap_with_spin_orbit_eV": 1.79, "magnetic_order": "none"}, "notes_on_the_results": {"notes": ["With 2% less and more volume (steps of 0.02 in ln V), and the shape and atoms relaxed, the pressure changes by +2.62 and −2.47 GPa, which is a bulk modulus of 127 GPa. Each 1% of volume changes a by 0.70%, b by 0.25% and c by 0.12%, and the angles too.", "The r²SCAN gap changes by +32 meV when squeezed and by −31 meV when stretched, so dE/d ln V is −1.59 eV and dE/dP is 12.5 meV per GPa.", "The least direct gap changes by +23 meV when squeezed and by −22 meV when stretched, so its dE/d ln V is −1.14 eV and its dE/dP is 9.0 meV per GPa.", "The remaining notes are on the crystal's structure and ground state.", "Another structure of this formula, one built by analogy with a form of Ca₂Pt₃O₈, in space group R-3m, lies 8 meV per atom below the crystal."]}, "run_times": {"this_property": ["r²SCAN relaxation in a fixed cell, 7 runs (13 atoms, 288 k-points): from 12 s (3 steps) to 21 s (4 steps) on 16 vCPUs (AMD EPYC), summing to 2.1 min.", "r²SCAN single point with band energies, 3 runs (13 atoms, bands at 79 k-points): from 18 s (64 k-points) to 19 s (72 k-points) on 4 vCPUs (AMD EPYC), summing to 56 s.", "Together these used 38 vCPU-minutes."]}}